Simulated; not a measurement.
{"material": "amorphous Ba₀.₈Zr₀.₂O₁.₂ on monolayer WSe₂", "family": "amorphous insulators on monolayer channels", "design": {"channel": "WSe2", "host": "Ba", "guest": "Zr", "share": 0.2, "nitrogen": 0}, "what": "one periodic stack of amorphous Ba₀.₈Zr₀.₂O₁.₂ and monolayer WSe₂, with two interfaces", "formula": "Ba40W12Zr10H8O64Se24", "method": "A stack is periodic, with one perfect trigonal prismatic sheet of 12 formula units between the two faces of a film of the insulator. The film was melted and quenched alone by the learned potential PET-MAD, with every mass set to 25 u, and four hydrogens on each face, which extra anions balance (two H₂O in an oxide). Restraints kept it within 21 Å, the anions apart, and each hydrogen on an anion near its face. That potential, with D3's dispersion, laid the sheet on the film and set the stack's height. Then r²SCAN+rVV10 relaxed its atoms for up to about eight steps at Γ, and r²SCAN at one other k-point lined up the sheet and the film's middle by the potentials at their atoms. The insulator's edges are medians over 6 cells of the glass alone, which PET-MAD quenched and r²SCAN relaxed. They are from PBE0 with 1/ε∞ of exact exchange, in one snapshot of PET-MAD's zero-point and 300 K vibrations. The sheet is cut from the 2H crystal, as r²SCAN+rVV10 relaxes that. Its edges are the free sheet's in HSE06, each moved as spin–orbit coupling moves r²SCAN's. The code is our DFT code, but for the crystal, the spin–orbit shifts and the glass's ε∞, which are VASP's.", "check_against_measurements": {"summary": "This method failed its check, against 20 barriers for holes by photoemission on MoS₂ and WS₂ of one or more layers. A change of insulator was 1.31 eV off (root mean square), where 0.5 was allowed and predicting no change gives 1.28. The values were 1.0 eV off, and the worst, one each of TiO₂ and ZnO, 2.5 eV. Three changes of channel on silica were 0.95 eV off, against 0.57. Six conduction edges by internal photoemission were from 0.4 eV too low to 1.4 eV too high. These figures are from before hydrogen was tethered to the anions in the melt. The channel's gap, which the barrier for electrons subtracts, is unchecked, as are the density, the permittivity and the bonds.", "properties": {}}, "caveats": ["The barriers rest on the dipoles of the film's faces, which the potential and the assumed amount of hydrogen set, and the standard errors leave that out. The potential feels no long-range field, and nothing keeps a film unpolarised. So a stack's barriers are for the film's middle, between faces whose own can differ by 2 eV. An insulator that is grown on a sheet may meet it quite differently, and its screening of the sheet's gap isn't included.", "A stack has a gap if r²SCAN gives it over 0.3 eV at its one k-point. The others are averaged in, and the mean is unsound if they are the majority.", "By our own rule, a cell is partly crystallised if its cations' strongest Bragg peak is over half a perfect crystal's. Glassy ones have 0.15 to 0.4 of it, and some lie between.", "The hybrid's gaps of these glasses can miss those of real films by about 2 eV either way. Silica's is 9.9 eV against a measured 8.9 (Afanas'ev and Stesmans, 2000).", "The quick quench leaves defects in some films, such as molecules of water, or silicon with under four anions."], "this_stack": {"electron_barrier_ev": 2.619, "hole_barrier_ev": -0.178, "r2scan_gap_at_one_k_point_ev": 0.693}, "mean_of_all_stacks": {"electron_barrier_ev": 2.661, "hole_barrier_ev": -0.219, "percent_with_a_gap": 62.5}, "partly_crystallised": false, "strongest_bragg_peak_of_the_cations": 0.345, "closest_pair_across_without_hydrogen": {"atoms": "Se–O", "angstrom": 2.84}, "hydrogens_on_no_anion": 0, "oxygens_with_two_or_more_hydrogens": 0, "quench_ps": 14.7, "structure_from_learned_potential": {"lattice_angstrom": [[11.424, 0.0, 0.0], [-5.712, 9.894, 0.0], [0.0, 0.0, 28.767]], "sites_fractional": [["W", 0.1847, 0.6629, 0.0528], ["Se", 0.8489, 0.3281, 0.9963], ["Se", 0.8495, 0.3271, 0.1104], ["W", 0.3484, 0.9928, 0.0531], ["Se", 0.0173, 0.6622, 0.9956], ["Se", 0.0178, 0.6628, 0.11], ["W", 0.1844, 0.1612, 0.0531], ["Se", 0.8501, 0.8274, 0.9949], ["Se", 0.852, 0.8287, 0.1087], ["W", 0.3514, 0.4936, 0.0535], ["Se", 0.0173, 0.1599, 0.9957], ["Se", 0.0161, 0.16, 0.1109], ["W", 0.516, 0.8278, 0.0528], ["Se", 0.1851, 0.4947, 0.9962], ["Se", 0.1829, 0.4943, 0.1099], ["W", 0.5157, 0.329, 0.0532], ["Se", 0.1844, 0.9949, 0.9946], ["Se", 0.1839, 0.9952, 0.1112], ["W", 0.6828, 0.6601, 0.0529], ["Se", 0.3498, 0.3282, 0.9951], ["Se", 0.3493, 0.3271, 0.1114], ["W", 0.849, 0.9949, 0.0527], ["Se", 0.5164, 0.6607, 0.9954], ["Se", 0.5174, 0.662, 0.1109], ["W", 0.682, 0.1593, 0.0532], ["Se", 0.3497, 0.8271, 0.9947], ["Se", 0.3502, 0.8276, 0.1111], ["W", 0.8491, 0.4958, 0.0532], ["Se", 0.5154, 0.161, 0.9962], ["Se", 0.5155, 0.1609, 0.1107], ["W", 0.0192, 0.83, 0.0526], ["Se", 0.6827, 0.4944, 0.9951], ["Se", 0.6826, 0.4945, 0.1113], ["W", 0.0166, 0.3263, 0.0532], ["Se", 0.6822, 0.9942, 0.9949], ["Se", 0.6824, 0.9933, 0.1107], ["O", 0.2973, 0.5097, 0.6361], ["O", 0.2164, 0.5918, 0.4249], ["O", 0.8116, 0.8715, 0.2976], ["O", 0.0059, 0.6259, 0.3771], ["O", 0.1159, 0.5351, 0.3073], ["Ba", 0.2672, 0.1132, 0.5269], ["Ba", 0.8125, 0.3985, 0.5704], ["O", 0.535, 0.843, 0.6477], ["O", 0.0996, 0.4415, 0.8222], ["O", 0.8414, 0.7793, 0.6871], ["O", 0.3984, 0.7146, 0.3388], ["O", 0.2185, 0.4568, 0.7349], ["O", 0.4173, 0.2496, 0.4391], ["Ba", 0.3145, 0.4182, 0.8161], ["O", 0.7595, 0.1731, 0.6261], ["Ba", 0.9548, 0.4321, 0.4504], ["O", 0.214, 0.7246, 0.7173], ["Ba", 0.5335, 0.9823, 0.3536], ["Ba", 0.1107, 0.3192, 0.5612], ["Ba", 0.1689, 0.6756, 0.6345], ["O", 0.9382, 0.4573, 0.7382], ["O", 0.8395, 0.6188, 0.2329], ["O", 0.7302, 0.9465, 0.393], ["O", 0.2112, 0.4748, 0.2225], ["O", 0.4208, 0.107, 0.8055], ["Ba", 0.0044, 0.3211, 0.8962], ["O", 0.3368, 0.6812, 0.8007], ["O", 0.9521, 0.2224, 0.7068], ["Ba", 0.1884, 0.3364, 0.3015], ["O", 0.638, 0.8922, 0.763], ["O", 0.9652, 0.9103, 0.3787], ["Ba", 0.9495, 0.0309, 0.4596], ["O", 0.7094, 0.3577, 0.4139], ["Ba", 0.4916, 0.0393, 0.6156], ["O", 0.7857, 0.3288, 0.8596], ["O", 0.5814, 0.5462, 0.4187], ["Ba", 0.8547, 0.6818, 0.4272], ["O", 0.6692, 0.5963, 0.5891], ["Ba", 0.5755, 0.4657, 0.5029], ["O", 0.7393, 0.4121, 0.6591], ["Zr", 0.8307, 0.305, 0.6806], ["Ba", 0.492, 0.6827, 0.5826], ["O", 0.1125, 0.0729, 0.2838], ["O", 0.8146, 0.0681, 0.208], ["O", 0.5443, 0.2479, 0.5496], ["O", 0.0275, 0.076, 0.5467], ["O", 0.3304, 0.871, 0.8775], ["O", 0.9215, 0.5815, 0.5017], ["Ba", 0.351, 0.0718, 0.2662], ["Zr", 0.2364, 0.6772, 0.8623], ["Zr", 0.7282, 0.1309, 0.2491], ["Ba", 0.9938, 0.7832, 0.3035], ["O", 0.7605, 0.8143, 0.4937], ["Ba", 0.2475, 0.7886, 0.4905], ["O", 0.0167, 0.4107, 0.6375], ["Ba", 0.9473, 0.7937, 0.5468], ["O", 0.504, 0.3, 0.2202], ["Ba", 0.8017, 0.652, 0.7651], ["Zr", 0.5348, 0.3491, 0.3817], ["O", 0.1661, 0.1918, 0.868], ["O", 0.5821, 0.5145, 0.6876], ["Ba", 0.436, 0.929, 0.7508], ["Ba", 0.5373, 0.2889, 0.739], ["Ba", 0.4665, 0.6464, 0.7145], ["O", 0.1214, 0.9219, 0.4734], ["Zr", 0.1364, 0.3572, 0.6754], ["O", 0.1733, 0.2232, 0.6446], ["Ba", 0.1378, 0.9857, 0.6572], ["Ba", 0.435, 0.3463, 0.6257], ["Ba", 0.5611, 0.1203, 0.8765], ["O", 0.5728, 0.5628, 0.7944], ["O", 0.478, 0.1789, 0.3437], ["O", 0.578, 0.5885, 0.2508], ["Ba", 0.2795, 0.3977, 0.4269], ["O", 0.8034, 0.1342, 0.3118], ["Ba", 0.5518, 0.7792, 0.4525], ["Ba", 0.5855, 0.1479, 0.4731], ["O", 0.8902, 0.806, 0.8386], ["Ba", 0.8509, 0.3841, 0.3373], ["Ba", 0.5877, 0.6587, 0.3374], ["O", 0.0368, 0.1991, 0.3781], ["O", 0.7721, 0.3309, 0.2487], ["O", 0.8688, 0.2388, 0.511], ["O", 0.3633, 0.5937, 0.887], ["O", 0.7545, 0.0421, 0.8704], ["O", 0.337, 0.4161, 0.5199], ["Zr", 0.8846, 0.0166, 0.3481], ["Zr", 0.126, 0.5712, 0.7647], ["Ba", 0.7557, 0.8158, 0.2161], ["O", 0.9429, 0.6561, 0.618], ["O", 0.4066, 0.9396, 0.4322], ["Ba", 0.6018, 0.7744, 0.8373], ["Zr", 0.2014, 0.668, 0.3603], ["Ba", 0.9983, 0.5152, 0.2162], ["O", 0.3888, 0.3855, 0.3515], ["O", 0.088, 0.5707, 0.9084], ["Ba", 0.8849, 0.5661, 0.8793], ["Zr", 0.7631, 0.606, 0.6485], ["Ba", 0.1898, 0.9633, 0.84], ["Ba", 0.7713, 0.0245, 0.5586], ["Ba", 0.356, 0.7294, 0.2522], ["O", 0.3848, 0.1294, 0.6767], ["O", 0.2466, 0.8514, 0.3319], ["O", 0.0943, 0.688, 0.8169], ["O", 0.1748, 0.8001, 0.2284], ["Zr", 0.6617, 0.4741, 0.2541], ["O", 0.6844, 0.1814, 0.7261], ["Ba", 0.237, 0.0195, 0.394], ["Ba", 0.8502, 0.2169, 0.7916], ["O", 0.2292, 0.923, 0.5862], ["O", 0.5139, 0.879, 0.528], ["Ba", 0.7648, 0.9689, 0.6897], ["O", 0.6836, 0.4802, 0.323], ["O", 0.5334, 0.9927, 0.2563], ["H", 0.1603, 0.821, 0.1972], ["H", 0.5148, 0.2826, 0.1882], ["H", 0.2429, 0.4476, 0.196], ["H", 0.0472, 0.0529, 0.2594], ["H", 0.8938, 0.8796, 0.8561], ["H", 0.7625, 0.0233, 0.9025], ["H", 0.3647, 0.5774, 0.9198], ["H", 0.1876, 0.1925, 0.9004]]}, "structure_after_r2scan": {"lattice_angstrom": [[11.424, 0.0, 0.0], [-5.712, 9.894, 0.0], [0.0, 0.0, 28.767]], "sites_fractional": [["W", 0.1829, 0.6601, 0.0525], ["Se", 0.8482, 0.3268, 0.9963], ["Se", 0.8498, 0.3264, 0.1116], ["W", 0.3488, 0.9915, 0.0531], ["Se", 0.017, 0.6608, 0.9944], ["Se", 0.0178, 0.6615, 0.1109], ["W", 0.1837, 0.1605, 0.0535], ["Se", 0.8497, 0.8267, 0.9952], ["Se", 0.8527, 0.8282, 0.1097], ["W", 0.3491, 0.4923, 0.0538], ["Se", 0.0165, 0.1589, 0.9957], ["Se", 0.0156, 0.1595, 0.112], ["W", 0.516, 0.8273, 0.0529], ["Se", 0.1836, 0.4933, 0.9952], ["Se", 0.1821, 0.4938, 0.111], ["W", 0.5165, 0.3276, 0.0538], ["Se", 0.1842, 0.9942, 0.9947], ["Se", 0.184, 0.9939, 0.1115], ["W", 0.6833, 0.6592, 0.0535], ["Se", 0.35, 0.327, 0.9953], ["Se", 0.3496, 0.3265, 0.1122], ["W", 0.8483, 0.9943, 0.0533], ["Se", 0.5168, 0.6596, 0.9957], ["Se", 0.5165, 0.6609, 0.1115], ["W", 0.6827, 0.1579, 0.0539], ["Se", 0.3492, 0.8259, 0.9942], ["Se", 0.3493, 0.8256, 0.1113], ["W", 0.85, 0.4951, 0.0535], ["Se", 0.5163, 0.1601, 0.996], ["Se", 0.5155, 0.1585, 0.1113], ["W", 0.0186, 0.8278, 0.0528], ["Se", 0.683, 0.4935, 0.9952], ["Se", 0.6833, 0.4935, 0.1121], ["W", 0.0168, 0.3263, 0.0535], ["Se", 0.6822, 0.9933, 0.9947], ["Se", 0.682, 0.992, 0.1121], ["O", 0.2959, 0.5095, 0.6371], ["O", 0.2195, 0.5895, 0.4243], ["O", 0.8161, 0.8756, 0.2972], ["O", 0.0127, 0.6301, 0.3779], ["O", 0.1161, 0.5391, 0.3064], ["Ba", 0.2701, 0.1151, 0.5255], ["Ba", 0.8127, 0.3961, 0.5699], ["O", 0.53, 0.8415, 0.6473], ["O", 0.0972, 0.4506, 0.8247], ["O", 0.8439, 0.7849, 0.6826], ["O", 0.3998, 0.7108, 0.3389], ["O", 0.2133, 0.4602, 0.7365], ["O", 0.4203, 0.2478, 0.4385], ["Ba", 0.3098, 0.4215, 0.8164], ["O", 0.7586, 0.1717, 0.6257], ["Ba", 0.9593, 0.4278, 0.4506], ["O", 0.21, 0.7251, 0.7173], ["Ba", 0.5365, 0.9819, 0.3537], ["Ba", 0.1058, 0.3113, 0.563], ["Ba", 0.1673, 0.6765, 0.6332], ["O", 0.9347, 0.457, 0.7394], ["O", 0.8428, 0.6206, 0.2316], ["O", 0.7369, 0.9563, 0.3935], ["O", 0.2224, 0.4829, 0.2205], ["O", 0.4206, 0.1027, 0.8043], ["Ba", 0.9934, 0.3183, 0.8948], ["O", 0.334, 0.6875, 0.8026], ["O", 0.9494, 0.2235, 0.7072], ["Ba", 0.1926, 0.34, 0.3022], ["O", 0.6374, 0.8859, 0.7607], ["O", 0.965, 0.9092, 0.3788], ["Ba", 0.9514, 0.0317, 0.461], ["O", 0.7138, 0.3603, 0.4148], ["Ba", 0.4881, 0.0384, 0.6134], ["O", 0.7817, 0.3267, 0.8625], ["O", 0.5825, 0.5438, 0.4184], ["Ba", 0.8599, 0.6821, 0.4289], ["O", 0.6631, 0.5919, 0.5887], ["Ba", 0.5753, 0.4631, 0.5034], ["O", 0.7331, 0.4082, 0.6581], ["Zr", 0.8275, 0.3043, 0.6794], ["Ba", 0.4867, 0.6811, 0.5822], ["O", 0.1176, 0.0754, 0.2856], ["O", 0.8082, 0.071, 0.2015], ["O", 0.5428, 0.2448, 0.5483], ["O", 0.0255, 0.0667, 0.551], ["O", 0.316, 0.8693, 0.8813], ["O", 0.9345, 0.583, 0.5015], ["Ba", 0.3551, 0.0792, 0.2692], ["Zr", 0.2291, 0.677, 0.8631], ["Zr", 0.7319, 0.1349, 0.2479], ["Ba", 0.9966, 0.7824, 0.3056], ["O", 0.761, 0.8154, 0.4935], ["Ba", 0.2439, 0.7884, 0.4916], ["O", 0.0139, 0.411, 0.6378], ["Ba", 0.9481, 0.7931, 0.5466], ["O", 0.5094, 0.3048, 0.218], ["Ba", 0.7896, 0.6624, 0.762], ["Zr", 0.5394, 0.35, 0.3826], ["O", 0.1589, 0.1907, 0.868], ["O", 0.5866, 0.5211, 0.6893], ["Ba", 0.438, 0.9326, 0.7459], ["Ba", 0.5357, 0.2888, 0.737], ["Ba", 0.4619, 0.6477, 0.7137], ["O", 0.1179, 0.922, 0.4723], ["Zr", 0.1337, 0.3598, 0.6764], ["O", 0.1704, 0.2245, 0.6469], ["Ba", 0.1305, 0.9843, 0.6529], ["Ba", 0.4324, 0.3477, 0.6256], ["Ba", 0.5553, 0.1141, 0.8737], ["O", 0.5652, 0.5647, 0.7968], ["O", 0.4899, 0.1821, 0.3439], ["O", 0.5809, 0.5881, 0.2506], ["Ba", 0.2838, 0.3952, 0.4271], ["O", 0.8152, 0.1393, 0.3088], ["Ba", 0.5541, 0.7809, 0.4519], ["Ba", 0.5861, 0.1436, 0.4728], ["O", 0.8857, 0.8114, 0.8382], ["Ba", 0.8506, 0.3838, 0.3385], ["Ba", 0.591, 0.6571, 0.3382], ["O", 0.0429, 0.2005, 0.3782], ["O", 0.7701, 0.3315, 0.2472], ["O", 0.869, 0.2323, 0.5109], ["O", 0.358, 0.5969, 0.8888], ["O", 0.7566, 0.046, 0.8703], ["O", 0.3324, 0.3997, 0.5213], ["Zr", 0.8906, 0.0208, 0.349], ["Zr", 0.1224, 0.5749, 0.7646], ["Ba", 0.757, 0.8151, 0.2184], ["O", 0.9384, 0.6491, 0.6168], ["O", 0.4035, 0.935, 0.4306], ["Ba", 0.5954, 0.777, 0.8367], ["Zr", 0.2051, 0.6692, 0.3611], ["Ba", 0.0075, 0.5192, 0.2212], ["O", 0.3927, 0.3821, 0.3505], ["O", 0.0792, 0.5705, 0.9109], ["Ba", 0.8798, 0.568, 0.8734], ["Zr", 0.7612, 0.6049, 0.6471], ["Ba", 0.1838, 0.9606, 0.8362], ["Ba", 0.7672, 0.0176, 0.5588], ["Ba", 0.3567, 0.7373, 0.2545], ["O", 0.3809, 0.1257, 0.6753], ["O", 0.2534, 0.8518, 0.3304], ["O", 0.0905, 0.6914, 0.8178], ["O", 0.1735, 0.8024, 0.2282], ["Zr", 0.6669, 0.4754, 0.2541], ["O", 0.6822, 0.1801, 0.7254], ["Ba", 0.239, 0.0188, 0.3941], ["Ba", 0.85, 0.22, 0.7895], ["O", 0.2265, 0.9152, 0.5827], ["O", 0.5117, 0.8781, 0.5273], ["Ba", 0.7643, 0.9711, 0.6872], ["O", 0.6916, 0.4848, 0.3229], ["O", 0.5385, 0.9995, 0.2564], ["H", 0.1428, 0.8222, 0.1997], ["H", 0.5476, 0.2691, 0.1961], ["H", 0.277, 0.4615, 0.2006], ["H", 0.0451, 0.049, 0.2635], ["H", 0.8934, 0.8931, 0.851], ["H", 0.773, 0.0143, 0.8993], ["H", 0.354, 0.574, 0.9212], ["H", 0.1865, 0.1899, 0.8997]]}, "definitions": "The barrier for holes is the channel's valence edge less the insulator's, and that for electrons is the insulator's conduction edge less the channel's. By our own rule, the glass's valence edge passes over one filled level for every 20 anions, which in oxides usually puts it 0.2 to 0.7 eV under the highest, and with nitrogen can put it further. Its conduction edge passes over up to as many empty levels that are spread over fewer than ten atoms.", "run_times": ["r²SCAN and HSE06 on the channel in our DFT code, 2 runs (3 to 12 atoms): 24 to 45 s each on 16 vCPUs (AMD EPYC, Intel Xeon).", "melt, quench and vibrations of the glass with PET-MAD, 6 runs (88 atoms): 732 to 1,873 s each on 4 vCPUs (AMD EPYC, Intel Xeon).", "r²SCAN relaxation of the glass in our DFT code, 6 runs (88 atoms): 224 to 3,549 s each on 16 vCPUs (AMD EPYC, Intel Xeon).", "levels of the glass in our DFT code, once with HSE06 and twice with dielectric-dependent PBE0, 6 runs (88 atoms): 292 to 3,812 s each on 16 vCPUs (AMD EPYC, Intel Xeon).", "melt and quench of the film with PET-MAD, 16 runs (122 atoms): 1,256 to 3,727 s each on 4 vCPUs (AMD EPYC).", "relaxation of the sheet on the film with PET-MAD and D3, 16 runs (158 atoms): 261 to 761 s each on 4 vCPUs (AMD EPYC, Intel Xeon).", "r²SCAN+rVV10 relaxation of the stack in our DFT code, 16 runs (158 atoms): 106 to 368 s each on 16 vCPUs (AMD EPYC, Intel Xeon)."]}